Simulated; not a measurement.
{"formula": "Hf", "space_group": "P6_3/mmc", "property": "relaxed structure and ground state", "method": {"name": "BLYP", "program": "dft", "in_general": "The crystal is relaxed with density functional theory in a plane-wave PAW code, using BLYP, a GGA functional, with spin. DFT starts from a learned potential's guess (PET-MAD or PET-OMat) where that lies near the starting structure, and from the starting structure too where the guess goes far. A few collinear magnetic orders are tried wherever a moment survives, and the relaxation keeps the starting symmetry unless such an order lowers it. All this is at 0 K, for perfectly ordered crystals, without zero-point energy, spin–orbit coupling, a Hubbard U or long-range dispersion forces."}, "structure": {"cell": {"a": 3.233, "c": 5.107}, "sites": [["Hf", "2c", "1/3", "2/3", 0.25]], "relaxed_in": "BLYP", "starting_structure": "a measured one from the Crystallography Open Database", "before_relaxation": {"space_group": "P6_3/mmc", "cell": {"a": 3.196, "c": 5.051}, "sites": [["Hf", "2c", "1/3", "2/3", 0.25]]}}, "values": {"volume_Å3_per_atom": 23.11, "density_g_per_cm3": 12.82, "formation_energy_eV_per_atom": 0.0, "band_gap_eV": 0.0, "magnetic_order": "none"}, "measured": ["Measured at an unlisted temperature: a = 3.196 Å and c = 5.051 Å (Russell, Journal of Applied Physics 24, 232, 1953; COD 1539076). The relaxed volume is 3.5% larger."], "notes_on_the_results": {"notes": ["Relaxed Hf: space group P6_3/mmc, 2 atoms in the primitive cell, 23.11 Å³ per atom, 12.82 g/cm³", "Neighbours: Hf has 12 Hf (6 at 3.16 and 6 at 3.23 Å) [anticuboctahedron].", "Formation energy: 0.000 eV per atom, from hcp Hf (space group P6_3/mmc).", "Magnetism: no moments. No lower state came from starting with parallel spins.", "Band gap (BLYP): none, so it is a metal. The density of states at the Fermi level, averaged over about 0.1 eV, is 0.76 per eV per atom."]}, "run_times": {"this_calculation": ["BLYP single point, 3 runs (2 atoms): from 2 s (245 k-points, spin-polarised) to 5 s (1,352 k-points, spin-polarised, light settings) on 4 vCPUs (AMD EPYC), summing to 9 s.", "BLYP relaxation, 2 runs (2 atoms): 11 s (2,560 k-points, 6 steps) and 17 s (5,733 k-points, 5 steps) on 4 vCPUs (AMD EPYC).", "BLYP single point with band energies (2 atoms, 1,152 k-points, bands at 326 k-points): 5 s on 4 vCPUs (AMD EPYC).", "Together these used 2.8 vCPU-minutes."]}}